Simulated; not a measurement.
{"fragment": "Co(CO)4", "formula": "CoC4O4", "covered_by": "H*, 4 in the cell, or 4.4 a nm²", "face": "CoAl(110)", "about": "Part of a network of reactions for the thermal atomic layer deposition of CoAl on itself. The slab was cut from the crystal at rev-vdW-DF2's lattice (a = 2.839 Å), and is 6.2 Å thick, with its lowest 50% of atoms held and Al and Co outermost. It's the face that NiAl and RhAl have lowest in rev-vdW-DF2, and its surface energy is 5% above that of CoAl's own lowest, (210), at the middle of the film's range of chemical potentials. In rev-vdW-DF2's tests of this slab with Cl, CO and an adatom, a finer k-mesh than the energies' moved an energy of adsorption by up to 0.02 eV (0.8%), a wider cell (where the site was the same) by 0.006 eV (0.3%), and more held layers by 0.04 eV (1.9%), where the percentages are of those energies' mean size. The clean slab has no moment in rev-vdW-DF2, but r²SCAN+rVV10 has a magnetic state that is 41 meV an atom lower, which isn't used.", "method": "Plane-wave PAW DFT in our DFT code. rev-vdW-DF2 made the structures and vibrations, from starts that learned potentials proposed, and r²SCAN+rVV10, optB88-vdW and RPBE are single points on those structures. optB88-vdW is close kin to rev-vdW-DF2, so their agreement shows little. RPBE has no dispersion, so it binds large fragments too weakly, to the slab and to each other. A star marks what is adsorbed. Energies are electronic, with no zero-point energy unless they say so. PET-MAD ran with D3 dispersion. The slab is Al32Co32, with its lowest 32 atoms held, in a cell of 0.91 nm² by 22.5 Å, with a dipole correction. Its k-mesh is 2×2 shifted for structures and 3×3 shifted for energies, which are extrapolated from a Gaussian smearing of 0.2 eV. Each energy had a search for lower electronic states. rev-vdW-DF2's also tested for a magnet, and the other methods have spin only where it found one. In a bond or a structure the slab's atoms are marked (s) and the layer's (l), and z is from the slab's highest atom under the layer alone. Atoms count as bonded within 1.22 times the sum of their covalent radii plus 0.1 Å, and hollows of different stacking aren't told apart. Wavenumbers are with the slab held still, so by the reduced mass the stretch of a bond to one of its atoms is too low, by up to about half where that atom is much the lighter. The layer is held still too, so the stretch of a heavy atom's bond to one of its light atoms can be several times too low. The layer's copies are spectators, and whatever the equation names is added to them. Every structure has that same count, which stay whole on the slab but are arranged anew, and its energy is taken against the layer alone, as its own search arranged it, which needn't be the lowest way. What is added can squeeze the spectators into the rest of a small cell, which can cost more than on a wide face at this coverage. Only a metal atom that is added, bare or in a complex, may bond to spectators, and not if one of its ligands is their like. Any other bond to one counts as another species, and so as another step. Whether such a layer would form, or last at a process's temperature, isn't tested here.", "the_layer_alone_in_rev-vdW-DF2": {"copies_by_their_bonds": {"H to 2 Co": 4}}, "known_errors": ["Against 9 binding energies of H, O and small molecules on Ru, Rh and Ir, derived from measurements, the mean absolute error was 0.33 eV (29% of the mean size) in rev-vdW-DF2, 0.49 (43%) in r²SCAN+rVV10, 0.33 (29%) in optB88-vdW and 0.29 (25%) in RPBE. In rev-vdW-DF2, all of them were too strong. RPBE's error is mostly that of NH₃ and two alkanes, which it binds too weakly or not at all. In rev-vdW-DF2, 7 differences between them of over 0.2 eV (0.61 on average) were 25% off, and 100% had the right sign. So rev-vdW-DF2 missed our pass mark (0.2 eV and 25%, with differences under 50% off and 85% right in sign). Trends between faces are barely tested. No measured case had a halogen, a precursor or a large ligand, or was on Mo or a compound.", "In all 26 whole reactions that were checked against tabulated enthalpies (of metal halides, carbonyls and RuO₄), all four methods put the way from the gaseous precursor to the film too far uphill, by a mean 1.6 to 1.9 eV a molecule (47% to 57% of the mean size). Their spread doesn't show this error, and how it's shared among the steps is unknown.", "That check is of clean faces. Among spectators only two values were checked, water's binding among O on Ru and CO's barrier to burning among O on Rh (with 0.44 of a layer, against the measured 0.5), and the mean absolute error was 0.18 eV (20% of the mean size) in rev-vdW-DF2, 0.33 (37%) in r²SCAN+rVV10, 0.18 (21%) in optB88-vdW and 0.27 (30%) in RPBE. These are too few for a pass.", "A lower arrangement may exist. A fragment that is no step's reactant has seldom had such a start.", "Of 161 random states and tops on covered faces, a search twice as long from another seed found one lower by over 0.1 eV for 29 (18%), by 1.12 eV at most, and only a higher one for 25. It found one for 1 of the 2 that had none.", "In 14 random cases with no spin in the narrower cells, VASP's r²SCAN+rVV10 gave the saddles' heights over their two ends within 0.008 eV of this program's on average (1.0% of their mean size), and 0.04 eV at worst."], "search": "The learned potential PET-MAD relaxed 56 starts, and then 32 changes to the lowest. The starts brought the free molecule down onto the layer or into a hole in it, or took its poses from the clean face, so a lower form may lie behind a barrier. One more had DFT's state on the clean face, held while the spectators settled. Some were set aside, as it broke up (21 starts). Another learned potential relaxed the lowest again. DFT relaxed 5 of the proposed structures.", "reaction": "Co(CO)4(g) → Co(CO)4*", "its_energy_eV": {"covered": {"rev-vdW-DF2": -3.8, "r²SCAN+rVV10": -3.92, "optB88-vdW": -3.68, "RPBE": -2.29, "range": "1.63 eV, 48% of their mean size (0.24 eV without RPBE)", "signs": "agree"}, "clean": {"rev-vdW-DF2": -3.9, "r²SCAN+rVV10": -4.07, "optB88-vdW": -3.78, "RPBE": -2.41}}, "rise_from_the_clean_face_eV": {"rev-vdW-DF2": 0.1, "r²SCAN+rVV10": 0.16, "optB88-vdW": 0.1, "RPBE": 0.12, "range": "0.06 eV, 50% of their mean size (0.06 eV without RPBE)", "signs": "agree"}, "entrance": "PET-MAD pressed the molecule through the layer onto the slab and lifted it off in several ways, and DFT relaxed only the highest point of the lowest one or two, with the height of its centre held and springs that keep its bonds from stretching far, which can raise it. A point whose layer then moved by over 0.8 Å is passed over, so the easiest way in may be lower. It lay 3.2 Å from the slab, and at -0.46 eV against the free molecule in rev-vdW-DF2. So no clear barrier over the gas was seen, but the potential may hide one further in.", "in_rev-vdW-DF2": {"bonded": "Co to 2 Al and 2 Co; C to 1 Co (×2)", "bonded_on_the_clean_face": "Co to 2 Al and 2 Co; C to 1 Co (×2)", "bonds_to_the_slab_Å": {"Co1–Co(s)": [2.48, 2.48], "Co1–Al(s)": [2.63, 2.64], "C4–Co(s)": [1.82], "C8–Co(s)": [1.82]}, "own_bonds_Å": {"Co1–C2": 1.78, "C2–O3": 1.15, "Co1–C4": 2.01, "C4–O5": 1.18, "Co1–C6": 1.78, "C6–O7": 1.15, "Co1–C8": 2.01, "C8–O9": 1.18}, "bader_charge_e": -1.05, "bader_charges_e": {"Co1": 0.17, "C2": 0.9, "O3": -1.1, "C4": 0.69, "O5": -1.1, "C6": 0.9, "O7": -1.1, "C8": 0.69, "O9": -1.1}, "work_function_eV": {"the_layer_alone": 4.97, "with_it": 5.72}, "wavenumbers_cm-1": "46 46 61 69 80 84 116 120 177 192 206 282 353 358 404 410 414 441 456 490 499 532 533 1777 1792 1984 2018", "to_the_nearest_spectators_Å": ["C2–H(l) 3.18", "C6–H(l) 3.21", "O9–H(l) 3.36"], "structure_Å": "Co1 0.00 0.00 1.88; C2 1.15 -0.79 2.98; O3 1.84 -1.26 3.78; C4 -1.15 -1.64 1.75; O5 -1.60 -2.31 2.61; C6 -1.14 0.79 3.00; O7 -1.81 1.25 3.81; C8 1.14 1.65 1.75; O9 1.59 2.32 2.61; Al(s) -1.57 1.12 0.07; Al(s) 1.56 -1.12 0.07; Co(s) 0.92 1.29 -0.03; Co(s) -0.93 -1.29 -0.03; H(l) 3.06 -2.21 0.87; H(l) -3.07 2.21 0.87; H(l) 3.13 4.74 0.84"}, "doubts": ["Some of these results are doubtful; see the notes after them."], "notes_on_the_results": {"doubts": ["On PET-MAD 21 of 56 starts of Co(CO)4* broke up, so it may split where it reaches the slab, as most of those starts put it in a ready hole in the layer. Its state is only the lowest that stayed whole.", "In rev-vdW-DF2 1 of 3 starts of Co(CO)4* on the clean face didn't stay as they were. The lowest of those became Co(CO)3* + CO*, 0.01 eV below the given state, which may be short-lived.", "On PET-MAD 27 of 112 starts of Co(CO)4* on the clean face broke up, so it may split as it lands. Its state is only the lowest that stayed whole."]}, "run_times": ["a search for a fragment's layers with the learned potential PET-MAD (85 atoms): 1,610 s on 16 vCPUs (AMD EPYC).", "anneals by molecular dynamics, and relaxations with a learned potential, and not DFT (68 atoms): 84 s on one shared H100.", "relaxations with a learned potential, and not DFT, 2 runs (68 to 77 atoms): 1 s each on one shared H100.", "rev-vdW-DF2 relaxation of a slab in our DFT code, 10 runs (68 to 77 atoms): 30 to 235 s each on 16 vCPUs (AMD EPYC, Intel Xeon).", "rev-vdW-DF2 single point on a slab in our DFT code, with a search for lower electronic states, 7 runs (68 to 77 atoms): 14 to 510 s each on 16 vCPUs (AMD EPYC, Intel Xeon).", "a search for a fragment's poses with the learned potential PET-MAD (73 atoms): 1,938 s on 16 vCPUs (AMD EPYC).", "a search for a fragment's poses among spectators with the learned potential PET-MAD (77 atoms): 1,113 s on 16 vCPUs (Intel Xeon).", "a search for spectators' places around a held fragment with the learned potential PET-MAD (77 atoms): 94 s on 16 vCPUs (Intel Xeon).", "r²SCAN+rVV10 single point on a slab in our DFT code, with a search for lower electronic states, 4 runs (68 to 77 atoms): 82 to 343 s each on 16 vCPUs (AMD EPYC, Intel Xeon).", "optB88-vdW single point on a slab in our DFT code, with a search for lower electronic states, 4 runs (68 to 77 atoms): 26 to 276 s each on 16 vCPUs (AMD EPYC).", "RPBE single point on a slab in our DFT code, with a search for lower electronic states, 4 runs (68 to 77 atoms): 28 to 1,267 s each on 16 vCPUs (AMD EPYC, Intel Xeon).", "rev-vdW-DF2 force constants of an adsorbate by finite differences in our DFT code, 2 runs (77 atoms): 269 to 343 s each on 16 vCPUs (AMD EPYC, Intel Xeon).", "rev-vdW-DF2 relaxation with a molecule's height held in our DFT code, with the learned potential PET-MAD choosing the steps, 2 runs (77 atoms): 353 to 1,169 s each on 16 vCPUs (AMD EPYC, Intel Xeon)."]}